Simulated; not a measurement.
{"formula": "BaFe2Se4", "space_group": "I4/m", "property": "dielectric response", "method": {"name": "r²SCAN finite displacements for the vibrations and the Born charges, by forces and Berry phases, and HSE06 perturbation theory for the electronic permittivity, at 0 K, in its magnetic order", "program": "dft", "known_error": "In our tests of this method on magnetic insulators in which HSE06 gave a value, most of them with a U, the electronic permittivity was typically 5% from the measured one (12 crystals, whose mean errors reached 10%), and the static one typically 7% (15, many measured at room temperature, whose mean errors reached 21%)."}, "notes": ["Perturbation theory here doesn't take r²SCAN with spin, so the electronic permittivity is HSE06's, on the same structure.", "The indices and the reflectance, at normal incidence, hold well below the gap and above the vibrations, and the polarisability is by Clausius and Mossotti's relation. A single permittivity is a mean over directions, and the single index and the reflectance follow from the mean electronic permittivity. The principal indices are listed lowest first, and the birefringence is their spread.", "Tensors have x along a and y in the plane of a and b, and a Born tensor is that of the atom at its site's listed position, with a row for each direction of the field.", "The listed frequencies are harmonic, at Γ and transverse, with each degenerate set given once, and a negative one is imaginary. Stability away from Γ wasn't calculated.", "The remaining notes are on the crystal's structure and ground state.", "A real form can lie above another if it is made at high pressure or temperature. DFT can also misrank two forms, as r²SCAN puts rutile above anatase, and hcp Co above bcc.", "r²SCAN can choose the wrong magnetic order, or give one to a crystal that really has none."], "caution": "Some of these results are doubtful; see the notes after them.", "values": {"static_permittivity": null, "electronic_permittivity": 7.42, "ionic_permittivity": null, "refractive_index": 2.72, "principal_refractive_indices": [2.574, 2.574, 3.001], "birefringence": 0.427, "reflectance_below_the_gap": 0.214, "electronic_polarisability_Å3_per_formula_unit": 29.7, "static_permittivity_tensor": null, "electronic_permittivity_tensor": [[6.63, 0, 0], [0, 6.63, 0], [0, 0, 9.01]], "born_charges_e": [{"site": "Ba", "mean": 3.16, "tensor": [[3.37, 0.01, 0], [-0.01, 3.37, 0], [0, 0, 2.74]]}, {"site": "Fe", "mean": 1.52, "tensor": [[1.21, -0.05, 0], [0.05, 1.21, 0], [0, 0, 2.14]]}, {"site": "Se", "mean": -1.55, "tensor": [[-1.77, 0.57, 0], [0.53, -1.14, 0], [0, 0, -1.75]]}], "infrared_active_frequencies_cm-1": [-26, 61, 111, 247, 289], "permittivity_that_each_adds": null, "other_optical_frequencies_cm-1": [76, 95, 108, 157, 161, 217, 233, 310], "highest_polar_longitudinal_frequency_cm-1": 300}, "structure": {"cell": {"a": 8.091, "c": 5.58}, "sites": [["Ba", "2a", 0, 0, 0], ["Fe", "4d", 0, 0.5, 0.25], ["Se", "8h", 0.1987, 0.3761, 0]], "relaxed_in": "r²SCAN", "starting_structure": "a calculated one from the Materials Project"}, "ground_state": {"method": "r²SCAN", "program": "dft", "energy_above_hull_meV_per_atom": 14, "magnetic_order": "antiferromagnetic"}, "notes_on_the_results": {"notes": ["The static permittivity is too unsure to count as a result. A vibration at Γ is imaginary, at 26i cm⁻¹, so in r²SCAN the crystal would distort, unless zero-point motion or heat holds it. The ions' response holds only at a minimum. Moving the atoms along the vibration at 26i cm⁻¹ would lower the space group to I4. From the electrons and the real vibrations alone, the static permittivity would be 14.8 in the plane of a and b and 10.3 along c, with a mean of 13.3. That leaves out a polar vibration that came out imaginary or at zero, so a real crystal's value may be far higher for a field along that vibration's dipole.", "The lowest optical vibration's kinetic energy is 76% Ba and 18% Se, and the highest one's 78% Fe and 22% Se.", "Where the gap without exact exchange is narrow or closed, as it is here, HSE06's electronic permittivity can be far off.", "Whether it has a gap depends on its magnetic state, since it is a metal in at least one other that was tried.", "The structure's symmetry forbids piezoelectricity.", "For comparison, the crystal was relaxed again and calculated wholly in PBEsol, with a U of 3.5 eV on Fe. Its volume there is 5.0% smaller. Its gap on the k-mesh is then 0.83 eV. That gives a mean electronic permittivity of 11.60 and no firm static one, with the lowest vibration at 27i cm⁻¹. That relaxation, and any run in PBEsol with phonons or Berry phases, count in this record's times, but not in its values.", "The remaining notes are on the crystal's structure and ground state.", "The crystal lies 14 meV per atom above another structure of this formula, one from our own calculations in space group Cccm.", "Without a U, the gap in r²SCAN of a compound with moments on an open d shell can be several times too narrow."]}, "run_times": {"this_property": ["r²SCAN finite-difference Γ-point phonons with their ground state, 2 runs (7 atoms, spin-polarised): 1.9 min (160 k-points) and 5.7 min (500 k-points) on 16 vCPUs (AMD EPYC).", "r²SCAN single point with Berry-phase polarisation (7 atoms, 7×7×7 k-mesh, spin-polarised): 37 s on 4 vCPUs (AMD EPYC).", "r²SCAN single point with Berry-phase polarisation, 8 runs (7 atoms, 7×7×7 k-mesh, spin-polarised): 22 to 43 s each on 16 vCPUs, summing to 4.1 min.", "HSE06 single point (7 atoms, 45 k-points, spin-polarised): 26 s on 16 vCPUs (AMD EPYC).", "HSE06 DFPT permittivity and Born charges with their ground state (7 atoms, 45 k-points, further k-points of its own for the field's response, spin-polarised): 2.2 min on 32 vCPUs (AMD EPYC).", "PBEsol+U single point, 2 runs (7 atoms, spin-polarised): 9 s (45 k-points) and 20 s (256 k-points) on 4 vCPUs (AMD EPYC).", "PBEsol+U relaxation (7 atoms, 45 k-points, spin-polarised, 6 steps): 14 s on 4 vCPUs (AMD EPYC).", "PBEsol+U single point with band energies, 2 runs (7 atoms, 256 k-points, spin-polarised): 33 s (bands at 29 k-points) and 53 s (bands at 107 k-points) on 4 vCPUs (AMD EPYC).", "PBEsol+U DFPT Γ-point phonons, permittivity and Born charges with their ground state (7 atoms, 160 k-points, further k-points of its own for the field's response, spin-polarised): 1.8 min on 16 vCPUs (AMD EPYC).", "PBEsol+U DFPT Γ-point phonons with their ground state (7 atoms, 500 k-points, spin-polarised): 2.0 min on 16 vCPUs (AMD EPYC).", "Together these used 5.6 vCPU-hours."]}}